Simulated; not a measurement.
{"formula": "Ca4Nb2O9", "space_group": "P2_1/c", "property": "point defect", "of": {"defect": "interstitial O"}, "method": {"name": "r²SCAN supercell at one k-point, searched from several starting structures in PBEsol, relaxed in VASP, given its energies by single points in our DFT code, corrected for its size, and set against HSE06's band edges", "program": "VASP 6.6.1 for the supercells' structures, with our DFT code for their energies, our DFT code for the band edges and the permittivity, and pydefect 0.10.1 for the correction", "known_error": "This sort of defect wasn't checked systematically, but donors' levels deeper than 0.1 eV were 0.4 eV from measured ones on average, and anion vacancies' 0.6 eV; formation energies were 0.5 eV off for Schottky and Frenkel pairs, nearly all in halides, and a like calculation of neutral oxygen vacancies was 0.8 eV off. All those tests but the oxygen vacancies' had VASP's energies for the supercells, and not our DFT code's. The cells weren't relaxed again in our DFT code, which would usually change the energies only slightly. A capture's relaxation and emission peak are more sensitive to that."}, "notes": ["Charges from +4 to −2 were calculated, in a supercell of 120 atoms whose images lie 11.0 Å apart. There, at one mean-value k-point, away from Γ, VASP relaxed 22 defect structures with PBEsol, and then, with r²SCAN, the best at each charge that the defect held. A relaxation stops, often at its first step in the second functional, once it is predicted to gain under 4 meV more in the first or 8 meV in the second, and that gain is counted. One that runs out of steps may have up to 50 meV left. The size correction (after Kumagai and Oba) uses a static permittivity of 21 to 51 by axis.", "Each charge's spin was chosen in PBEsol, at a k-point that splits degenerate levels, so a higher one may be the true one. Only its likeliest places were calculated, so a lower one may have been missed. Only the nearest neighbours are listed, so longer bonds may be left out. In such a compound of Nb, HSE06's gap may be too wide as well as too narrow, and the levels' depths err with it. The edges' error also passes into the formation energies of charged states, and of those with a shallow or localised carrier.", "The remaining notes are on the crystal's structure and ground state.", "In a wide-gap oxide of Ti, V, Nb, Ta, Mo or W, the gap in r²SCAN is typically 0 to 15% below the measured edge of absorption, by our tests."], "caution": "Some of these results are doubtful; see the notes after them.", "values": {"host_band_gap_eV": 4.95, "stable_charges": [0, -2], "further_charges_may_be_stable": true, "transition_levels": [{"charges": "0/-2", "above_valence_band_eV": 2.73, "below_conduction_band_eV": 2.22}], "formation_energy_with_fermi_level_at_valence_band_top_eV": {"0": 2.07, "-1": 5.07, "-2": 7.54}, "formation_energy_with_fermi_level_in_mid_gap_eV": 2.07, "growth_for_these_energies": {"favours_the_defect": "most", "chemical_potentials_from_elements_at_0_K_eV": {"O": -1.1}, "in_equilibrium_with": ["O₂ gas at 1000 K and 1 bar"]}, "opposite_growth": {"chemical_potentials_from_elements_at_0_K_eV": {"O": -4.42}, "in_equilibrium_with": ["solid CaO from the Materials Project", "solid CaNb₂O₄ from the Materials Project"], "adds_to_formation_energy_eV": 3.32}, "capture_of_a_carrier": {"charge_before": -1, "captures": "electron", "zero_phonon_line_eV": 2.48, "relaxation_energy_eV": 1.74, "mean_phonon_energy_meV": 69, "huang_rhys_factor": 25.2, "classical_barrier_to_nonradiative_capture_eV": 0.08, "emission_peak_if_radiative_eV": null, "emission_width_at_300_K_eV": null}}, "structure": {"cell": {"a": 9.82, "b": 5.522, "c": 17.049, "beta": 123.98}, "sites": [["Ca", "2a", 0, 0, 0], ["Ca", "2d", 0.5, 0, 0.5], ["Ca", "4e", 0.0449, 0.0204, 0.3917], ["Ca", "4e", 0.2865, 0.5022, 0.7705], ["Ca", "4e", 0.3776, 0.0165, 0.0738], ["Nb", "4e", 0.1768, 0.5103, 0.3371], ["Nb", "4e", 0.3301, 0.5082, 0.1621], ["O", "4e", 0.0474, 0.7005, 0.7502], ["O", "4e", 0.1244, 0.616, 0.4246], ["O", "4e", 0.1714, 0.1699, 0.5515], ["O", "4e", 0.1995, 0.7019, 0.6291], ["O", "4e", 0.2232, 0.0926, 0.7342], ["O", "4e", 0.2636, 0.2096, 0.4026], ["O", "4e", 0.3798, 0.6778, 0.3989], ["O", "4e", 0.4435, 0.6183, 0.1066], ["O", "4e", 0.479, 0.2133, 0.2175]], "relaxed_in": "r²SCAN", "starting_structure": "a calculated one from the Materials Project"}, "ground_state": {"method": "r²SCAN", "program": "our DFT code", "energy_above_hull_meV_per_atom": 0, "magnetic_order": "none"}, "notes_on_the_results": {"notes": ["Aligned by the mean electrostatic potential, HSE06's valence-band top lies 0.73 eV below r²SCAN's, and its conduction-band bottom 0.36 eV above r²SCAN's, whose gap is 3.86 eV with the supercell's settings. Unless it is said below, a deep level stays put while those edges move, so its depth changes by that edge's shift.", "The formation energies and levels are from single points in our DFT code with r²SCAN, at the same k-point, on the structures that VASP relaxed: the perfect cell's and the defect's at charges of +4, +3, +2, +1, 0, −1 and −2. The elements' energies are our DFT code's too, as the chemical potentials are. The structures, the spins, the orbitals that decide which states count and the relaxation that follows a capture are VASP's. So are r²SCAN's own gap and band edges above, and the energy by which the perfect crystal traps a carrier, which therefore compares only roughly with the energies here.", "The level (0/−2) takes more than one electron at once (negative U), and there the charge −1 lies 0.26 eV higher.", "At a charge of −2, it has 1 Nb at 1.99 Å, 3 Ca at 2.20 to 2.42 Å and 1 O at 2.34 Å, and one O atom has moved 1.0 Å away from it. At a charge of 0, it has 1 O at 1.48 Å. At a charge of +2, it has 1 O at 1.48 Å, and one O atom has moved 1.0 Å away from it.", "From its element at 0 K, whatever else that would form, it costs 1.10 eV less.", "At a charge of −1 the defect can capture an electron from the conduction-band bottom, which frees 2.48 eV. The atoms then move, by 2.9 amu^½ Å in mass-weighted distance, and give 1.74 eV to phonons, so the emission peaks at 0.74 eV. Of that relaxation, 0.32 eV is the correction for the cell's size, mostly for the ions' polarisation beyond it. The motion and its forces are only those within the cell. By the forces that set off that motion, the phonons' mean energy is 69 meV, and so the Huang–Rhys factor is 25. That makes the band 0.81 eV wide at half its height in the cold, and 0.87 eV at 300 K. The two states' parabolas cross 0.08 eV up, which is the classical barrier to capture without light. Any error in HSE06's gap passes into these energies. This capture is at the level (−1/−2), 2.47 eV above the valence-band top and 2.48 eV below the conduction-band bottom. That isn't among the levels above, since the state at a charge of −1 misses being stable by 0.26 eV where it comes nearest. In that state, with one unpaired electron and 87% of the atoms' spin on two O, it has 1 O at 2.00 Å, 1 Nb at 2.07 Å and 2 Ca at 2.29 to 2.35 Å, and one O atom has moved 0.8 Å away from it. Stiff modes rule the phonons' mean energy, so the Huang–Rhys factor is a lower bound. By these energies so much of what the capture frees goes to phonons that it would hardly give light, so its peak and width are only for information. The electron is taken from its band's edge, though by this method it first traps itself in this crystal, by 0.40 eV, which would lower the zero-phonon line by as much. In our tests in GaN, this method's emission peaks were 0.15 to 0.9 eV too low.", "At a charge of +2, but for the move of the valence-band top to HSE06's, holes are bound hardly more deeply than in the perfect crystal, if at all, and may lie on the host. So that charge isn't counted. Whether a charge more positive than 0 is stable isn't known, since that turns on an energy that this method can't give.", "These numbers aren't settled, and are only for information. With the Fermi level at the valence-band top, the formation energy came out at −0.32 eV at a charge of +4, −0.43 eV at +3, −0.49 eV at +2 and 0.89 eV at +1. Counted from the valence-band top, the runs put the level (+2/0) at 1.28 eV.", "O₂ is taken as no richer than at 1000 K and 1 bar, and all else is at 0 K. With the Fermi level less than 1.18 eV below the conduction-band bottom its energy is below zero, so it would form until it had pushed the Fermi level back."]}, "run_times": {"this_property": ["Our DFT code, r²SCAN single point (60 atoms, 16 k-points): 16 s on 16 vCPUs (AMD EPYC).", "Our DFT code, r²SCAN single point, 8 runs (1 k-point): from 76 s (120 atoms) to 5.9 min (121 atoms, spin-polarised, charged cell) on 4 vCPUs (Intel Xeon), summing to 24 min.", "Our DFT code, HSE06 single point with band energies (60 atoms, 8 k-points, bands at 4 k-points): 5.8 min on 32 vCPUs (AMD EPYC).", "Our DFT code, r²SCAN single point with band energies (60 atoms, 30 k-points, bands at 4 k-points): 19 s on 16 vCPUs (AMD EPYC).", "Our DFT code, r²SCAN DFPT Γ-point phonons, permittivity and Born charges with their ground state (60 atoms, 16 k-points, further k-points of its own for the field's response): 6.7 min on 16 vCPUs (AMD EPYC).", "pydefect, finite-size charge corrections, 27 runs: 2 to 4 s each on 4 vCPUs, summing to 78 s.", "Its runs, timed or not, include those on the perfect crystal, and any on an element, but not those behind its hull of competing phases."]}}